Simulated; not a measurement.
{"formula": "SrNiN", "space_group": "Pnma", "property": "band gap", "method": {"name": "HSE06, without phonons or spin–orbit coupling", "program": "dft", "known_error": "In our tests on 44 magnetic insulators of 3d metals, HSE06 missed the measured gap, mostly an edge of absorption, by 0.7 eV on average, and was usually too wide."}, "notes": ["HSE06 can open a false gap in a magnetic chalcogenide, pnictide or intermetallic compound of V, Cr, Fe, Co or Ni that is really a metal, or make a real gap far too wide: in one of our tests three times the measured one.", "Coordinates of k are in the reciprocal axes of the conventional cell.", "The remaining notes are on the crystal's structure and ground state.", "r²SCAN can give a metal moments that are too large, or that the real one lacks, and can choose the wrong order."], "caution": "The crystal's structure or ground state is in some doubt; see the notes after the results.", "structure": {"cell": {"a": 9.071, "b": 13.212, "c": 5.215}, "sites": [["Sr", "4c", 0.0082, 0.25, 0.0059], ["Sr", "8d", 0.1676, 0.5867, 0.5227], ["Ni", "4a", 0, 0, 0], ["Ni", "8d", 0.1602, 0.1606, 0.5356], ["N", "4c", 0.2401, 0.25, 0.3086], ["N", "8d", 0.0801, 0.0776, 0.7647]], "relaxed_in": "r²SCAN", "starting_structure": "a calculated one from the Materials Project"}, "values": {"band_gap_eV": 1.05, "gap_type": "direct", "valence_top_at": "Γ", "conduction_bottom_at": "Γ", "least_direct_gap_eV": 1.05, "sizes_of_the_largest_moments_within_atomic_spheres_μB": {"Ni": 0.8, "N": 0.17}}, "ground_state": {"method": "r²SCAN", "program": "dft", "energy_above_hull_meV_per_atom": 0, "band_gap_eV": 0.0, "magnetic_order": "ferrimagnetic", "kind_of_order_is_decided_in_this_method": false}, "notes_on_the_results": {"notes": ["Both edges belong to the majority spin.", "The valence bands are as high at a point near k = (0, 0, 0.2), to within 0.01 eV.", "The structure was relaxed as a metal's, since r²SCAN leaves it no gap.", "The remaining notes are on the crystal's structure and ground state.", "The magnetic order is undecided, since the lowest states are too close to rank with confidence.", "In its magnetic order, a distortion shifts atoms by up to 0.02 Å, which is averaged out in the structure that is given.", "The ground state's bands, in r²SCAN, touch or overlap only slightly, and that functional can close a real gap."]}, "run_times": {"this_property": ["HSE06 single point with band energies, 2 runs (36 atoms, 20 k-points, spin-polarised): 4.5 min (bands at 5 k-points) and 4.7 min (bands at 12 k-points) on 32 vCPUs (AMD EPYC)."]}}